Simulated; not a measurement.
{"formula": "C11H12N4O8Zn2", "space_group": "P-1", "property": "electric field gradients and quadrupole couplings", "method": {"name": "r²SCAN+rVV10", "program": "dft", "known_error": "In our tests on 74 crystals, 83 quadrupole couplings of various elements lay typically 10% from the measured ones, and within 25% four times in five, though small ones can be far off."}, "notes": ["The gradients are for atoms at rest. Vzz is the tensor's principal value of largest size. A coupling is the size of eQVzz/h, for the isotope's tabulated quadrupole moment Q (Stone, IAEA, INDC(NDS)-0833, 2021). A site's number counts its element's sites in the structure's order.", "Our tests had no ²H, and no ¹⁴N in a molecule. Where water or a CH₃, NH₃ or NH₄ group turns, a measured coupling is an average, and can be far smaller.", "The remaining notes are on the crystal's structure and ground state.", "The gap in r²SCAN+rVV10 is typically 20 to 30% too narrow, by our tests."], "caution": "Some of these results are doubtful; see the notes after them.", "structure": {"cell": {"a": 7.558, "b": 8.7, "c": 11.013, "alpha": 80.48, "beta": 83.75, "gamma": 74.58}, "sites": [["Zn", "2i", 0.02, 0.2987, 0.3075], ["Zn", "2i", 0.1127, 0.0269, 0.6015], ["C", "2i", 0.0059, 0.9244, 0.9923], ["C", "2i", -0.004, 0.6212, 0.3669], ["C", "2i", 0.0391, 0.8727, 0.8685], ["C", "2i", 0.2209, 0.71, 0.2758], ["C", "2i", 0.2481, 0.5508, 0.2583], ["C", "2i", 0.3468, 0.2188, 0.8852], ["C", "2i", 0.3387, 0.6817, 0.5634], ["C", "2i", 0.3578, 0.7932, 0.2311], ["C", "2i", 0.4669, 0.4564, 0.8569], ["C", "2i", 0.4258, 0.2963, 0.1911], ["C", "2i", 0.4892, 0.5792, 0.494], ["O", "2i", 0.0364, 0.2373, 0.1443], ["O", "2i", 0.1331, 0.9409, 0.7866], ["O", "2i", 0.0971, 0.0926, 0.4129], ["O", "2i", 0.232, 0.6115, 0.634], ["O", "2i", 0.3283, 0.8305, 0.5468], ["O", "2i", 0.3332, 0.5239, 0.9177], ["O", "2i", 0.3568, 0.114, 0.6033], ["O", "2i", 0.359, 0.9311, 0.2482], ["N", "2i", 0.0573, 0.7527, 0.3473], ["N", "2i", 0.1062, 0.4933, 0.3153], ["N", "2i", 0.4004, 0.4666, 0.1986], ["N", "2i", 0.4945, 0.296, 0.8366], ["H", "2i", 0.0185, 0.1635, 0.93], ["H", "2i", 0.1322, 0.386, 0.5825], ["H", "2i", 0.2004, 0.0268, 0.3674], ["H", "2i", 0.255, 0.2934, 0.9473], ["H", "2i", 0.27, 0.2075, 0.8101], ["H", "2i", 0.3262, 0.2799, 0.1333], ["H", "2i", 0.4041, 0.0988, 0.9334], ["H", "2i", 0.4302, 0.0759, 0.6751], ["H", "2i", 0.4195, 0.3632, 0.5686], ["H", "2i", 0.4508, 0.1216, 0.5357], ["H", "2i", 0.4351, 0.7502, 0.8468], ["H", "2i", 0.4095, 0.2318, 0.2839]], "relaxed_in": "r²SCAN+rVV10", "starting_structure": "a measured one from the Crystallography Open Database"}, "values": {"sites": {"Zn1": {"Vzz_1e21_V_per_m2": -4.06, "asymmetry": 0.67, "isotope": "67Zn", "quadrupole_coupling_size_MHz": 12.0, "highest_NQR_line_MHz": 3.35}, "Zn2": {"Vzz_1e21_V_per_m2": 2.55, "asymmetry": 0.59, "isotope": "67Zn", "quadrupole_coupling_size_MHz": 7.51, "highest_NQR_line_MHz": 2.13}, "C1": {"Vzz_1e21_V_per_m2": 3.3, "asymmetry": 0.43}, "C2": {"Vzz_1e21_V_per_m2": -2.35, "asymmetry": 0.42}, "C3": {"Vzz_1e21_V_per_m2": 3.66, "asymmetry": 0.46}, "C4": {"Vzz_1e21_V_per_m2": 1.55, "asymmetry": 0.12}, "C5": {"Vzz_1e21_V_per_m2": -1.98, "asymmetry": 0.16}, "C6": {"Vzz_1e21_V_per_m2": 3.81, "asymmetry": 0.28}, "C7": {"Vzz_1e21_V_per_m2": 3.69, "asymmetry": 0.46}, "C8": {"Vzz_1e21_V_per_m2": -2.64, "asymmetry": 0.99}, "C9": {"Vzz_1e21_V_per_m2": -1.89, "asymmetry": 0.81}, "C10": {"Vzz_1e21_V_per_m2": 3.95, "asymmetry": 0.24}, "C11": {"Vzz_1e21_V_per_m2": 3.49, "asymmetry": 0.45}, "O1": {"Vzz_1e21_V_per_m2": 10.4, "asymmetry": 0.94, "isotope": "17O", "quadrupole_coupling_size_MHz": 6.44, "highest_NQR_line_MHz": 1.72}, "O2": {"Vzz_1e21_V_per_m2": -13.0, "asymmetry": 0.66, "isotope": "17O", "quadrupole_coupling_size_MHz": 8.06, "highest_NQR_line_MHz": 2.25}, "O3": {"Vzz_1e21_V_per_m2": 8.41, "asymmetry": 0.52, "isotope": "17O", "quadrupole_coupling_size_MHz": 5.21, "highest_NQR_line_MHz": 1.49}, "O4": {"Vzz_1e21_V_per_m2": -11.7, "asymmetry": 0.88, "isotope": "17O", "quadrupole_coupling_size_MHz": 7.22, "highest_NQR_line_MHz": 1.95}, "O5": {"Vzz_1e21_V_per_m2": -11.7, "asymmetry": 0.61, "isotope": "17O", "quadrupole_coupling_size_MHz": 7.24, "highest_NQR_line_MHz": 2.04}, "O6": {"Vzz_1e21_V_per_m2": -13.4, "asymmetry": 0.44, "isotope": "17O", "quadrupole_coupling_size_MHz": 8.3, "highest_NQR_line_MHz": 2.4}, "O7": {"Vzz_1e21_V_per_m2": -15.0, "asymmetry": 0.64, "isotope": "17O", "quadrupole_coupling_size_MHz": 9.29, "highest_NQR_line_MHz": 2.61}, "O8": {"Vzz_1e21_V_per_m2": -13.0, "asymmetry": 0.64, "isotope": "17O", "quadrupole_coupling_size_MHz": 8.07, "highest_NQR_line_MHz": 2.27}, "N1": {"Vzz_1e21_V_per_m2": -4.88, "asymmetry": 0.72, "Vzz_axis": "at 46° to its shortest bond (to C)", "isotope": "14N", "quadrupole_coupling_size_MHz": 2.41, "highest_NQR_line_MHz": 2.25}, "N2": {"Vzz_1e21_V_per_m2": 4.39, "asymmetry": 0.44, "Vzz_axis": "at 36° to its shortest bond (to C)", "isotope": "14N", "quadrupole_coupling_size_MHz": 2.17, "highest_NQR_line_MHz": 1.87}, "N3": {"Vzz_1e21_V_per_m2": -8.23, "asymmetry": 0.05, "Vzz_axis": "at 89° to its shortest bond (to C)", "isotope": "14N", "quadrupole_coupling_size_MHz": 4.07, "highest_NQR_line_MHz": 3.1}, "N4": {"Vzz_1e21_V_per_m2": -7.61, "asymmetry": 0.11, "Vzz_axis": "at 89° to its shortest bond (to C)", "isotope": "14N", "quadrupole_coupling_size_MHz": 3.76, "highest_NQR_line_MHz": 2.92}, "H1": {"Vzz_1e21_V_per_m2": 2.88, "asymmetry": 0.04, "isotope": "2H", "quadrupole_coupling_size_MHz": 0.199, "highest_NQR_line_MHz": 0.151}, "H2": {"Vzz_1e21_V_per_m2": 2.94, "asymmetry": 0.08, "isotope": "2H", "quadrupole_coupling_size_MHz": 0.203, "highest_NQR_line_MHz": 0.156}, "H3": {"Vzz_1e21_V_per_m2": 3.5, "asymmetry": 0.03, "isotope": "2H", "quadrupole_coupling_size_MHz": 0.242, "highest_NQR_line_MHz": 0.183}, "H4": {"Vzz_1e21_V_per_m2": 2.73, "asymmetry": 0.06, "isotope": "2H", "quadrupole_coupling_size_MHz": 0.188, "highest_NQR_line_MHz": 0.144}, "H5": {"Vzz_1e21_V_per_m2": 2.73, "asymmetry": 0.07, "isotope": "2H", "quadrupole_coupling_size_MHz": 0.189, "highest_NQR_line_MHz": 0.145}, "H6": {"Vzz_1e21_V_per_m2": 2.7, "asymmetry": 0.06, "isotope": "2H", "quadrupole_coupling_size_MHz": 0.187, "highest_NQR_line_MHz": 0.143}, "H7": {"Vzz_1e21_V_per_m2": 2.81, "asymmetry": 0.08, "isotope": "2H", "quadrupole_coupling_size_MHz": 0.194, "highest_NQR_line_MHz": 0.15}, "H8": {"Vzz_1e21_V_per_m2": 3.63, "asymmetry": 0.12, "isotope": "2H", "quadrupole_coupling_size_MHz": 0.251, "highest_NQR_line_MHz": 0.196}, "H9": {"Vzz_1e21_V_per_m2": 2.82, "asymmetry": 0.02, "isotope": "2H", "quadrupole_coupling_size_MHz": 0.195, "highest_NQR_line_MHz": 0.147}, "H10": {"Vzz_1e21_V_per_m2": 3.59, "asymmetry": 0.11, "isotope": "2H", "quadrupole_coupling_size_MHz": 0.248, "highest_NQR_line_MHz": 0.193}, "H11": {"Vzz_1e21_V_per_m2": 2.76, "asymmetry": 0.07, "isotope": "2H", "quadrupole_coupling_size_MHz": 0.19, "highest_NQR_line_MHz": 0.146}, "H12": {"Vzz_1e21_V_per_m2": 2.75, "asymmetry": 0.08, "isotope": "2H", "quadrupole_coupling_size_MHz": 0.19, "highest_NQR_line_MHz": 0.146}}}, "ground_state": {"method": "r²SCAN+rVV10", "program": "dft", "energy_above_hull_meV_per_atom": 159, "magnetic_order": "none"}, "notes_on_the_results": {"notes": ["By Löwdin's projections, N1's p orbital along the axis of Vzz holds 1.55 electrons, and the two across it 1.24 each on average; N3's p orbital along the axis of Vzz holds 1.55 electrons, and the two across it 1.19 each on average; N4's p orbital along the axis of Vzz holds 1.55 electrons, and the two across it 1.19 each on average. These counts move charge from anions to cations, so they compare only between sites with like neighbours, and to about 0.03 electron. In our tests such counts followed large changes of a gradient, but not always those of about 10%.", "Where the asymmetry is near 1, Vzz's sign and axis say little.", "The remaining notes are on the crystal's structure and ground state.", "Its volume ends 7% smaller than in the measured structure from which it began."]}, "run_times": {"this_property": ["r²SCAN+rVV10 single point with electric field gradients (74 atoms, 60 k-points): 48 s on 16 vCPUs (AMD EPYC).", "r²SCAN+rVV10 single point (74 atoms, 60 k-points): 69 s on 16 vCPUs (AMD EPYC).", "Together these used 31 vCPU-minutes."]}}